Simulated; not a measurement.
{"formula": "K3ErSb2O6", "space_group": "P-3m1", "property": "electric field gradients and quadrupole couplings", "method": {"name": "r²SCAN", "program": "our DFT code", "known_error": "In our tests on 74 crystals, 83 quadrupole couplings of various elements lay typically 10% from the measured ones, and within 25% four times in five, though small ones can be far off."}, "notes": ["The gradients are for atoms at rest. Vzz is the tensor's principal value of largest size. A coupling is the size of eQVzz/h, for the isotope's tabulated quadrupole moment Q (Stone, IAEA, INDC(NDS)-0833, 2021). A site's number counts its element's sites in the structure's order.", "Spin–orbit coupling is left out, which can move the gradients at and beside Sb. In our tests it moved some heavy elements' by next to nothing, and Bi's in Bi₂Se₃ by over half.", "Any hyperfine field from the 4f moments of Er is left out.", "The remaining notes are on the crystal's structure and ground state.", "Er is calculated as trivalent, with its 4f electrons held in the core, so their moment and levels are left out. Its PAW file is pslibrary's, regenerated with an added f projector that was set by agreement with VASP.", "The gap in r²SCAN is usually too narrow, but the 4f levels that are left out, above all Pr's and Tb's, can really lie inside a wide gap, and make the real one narrower still.", "The ground state's values with spin–orbit coupling are our DFT code's without it, plus the changes that VASP finds in r²SCAN, since our DFT code can't add it with our PAW files that hold 4f electrons in the core."], "structure": {"cell": {"a": 6.013, "c": 7.076}, "sites": [["K", "1a", 0, 0, 0], ["K", "2d", "1/3", "2/3", 0.3541], ["Er", "1b", 0, 0, 0.5], ["Sb", "2d", "1/3", "2/3", 0.8217], ["O", "6i", 0.1717, 0.8283, 0.6881]], "relaxed_in": "r²SCAN", "starting_structure": "a calculated one from the Alexandria database"}, "values": {"sites": {"K1": {"Vzz_1e21_V_per_m2": -4.08, "asymmetry": 0.0, "isotope": "39K", "quadrupole_coupling_size_MHz": 5.95, "highest_NQR_line_MHz": 2.97}, "K2": {"Vzz_1e21_V_per_m2": 1.07, "asymmetry": 0.0, "isotope": "39K", "quadrupole_coupling_size_MHz": 1.57, "highest_NQR_line_MHz": 0.783}, "Er": {"Vzz_1e21_V_per_m2": null}, "Sb": {"Vzz_1e21_V_per_m2": -31.7, "asymmetry": 0.0, "Vzz_axis": "along c", "isotope": "121Sb", "quadrupole_coupling_size_MHz": 417, "highest_NQR_line_MHz": 125}, "O": {"Vzz_1e21_V_per_m2": 7.59, "asymmetry": 0.17, "isotope": "17O", "quadrupole_coupling_size_MHz": 4.7, "highest_NQR_line_MHz": 1.4}}}, "ground_state": {"method": "r²SCAN", "program": "our DFT code", "energy_above_hull_meV_per_atom": 0, "magnetic_order_without_4f_moments": "none"}, "notes_on_the_results": {"notes": ["In 10²¹ V/m², Vzz comes out as −3.88 (asymmetry 0.00) at Er. That isn't given as a value, since the 4f electrons are frozen as a round shell, which leaves out their own gradient.", "By Löwdin's projections, Sb's p orbital along the axis of Vzz holds 1.02 electrons, and the two across it 0.60 each on average. These counts move charge from anions to cations, so they compare only between sites with like neighbours, and to about 0.03 electron. In our tests such counts followed large changes of a gradient, but not always those of about 10%."]}, "run_times": {"this_property": ["Our DFT code, r²SCAN single point with electric field gradients (12 atoms, 180 k-points): 15 s on 4 vCPUs (Intel Xeon).", "Our DFT code, r²SCAN single point (12 atoms, 180 k-points): 26 s on 4 vCPUs (Intel Xeon).", "Together these used 2.7 vCPU-minutes."]}}